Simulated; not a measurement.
{"formula": "C17H19Co", "space_group": "P2_1", "property": "band gap", "method": {"name": "HSE06, without phonons or spin–orbit coupling, but for the values that name the coupling", "program": "dft", "known_error": ""}, "notes": ["If this gap lies between the filled and the empty d levels of Co, HSE06 may overstate it, since in pyrite it sets such levels over 1 eV farther apart than GW does (Zhang and Jiang, 2021, Front. Chem. 9, 747972).", "Coordinates of k are in the reciprocal axes of the conventional cell."], "values": {"band_gap_eV": 3.49, "gap_type": "indirect, but nearly direct", "valence_top_at": "zone-boundary point k = (0, 0, 0.5)", "conduction_bottom_at": "Γ", "least_direct_gap_eV": 3.51, "least_direct_gap_at": "zone-boundary point k = (0, 0, 0.5)", "band_gap_with_spin_orbit_eV": 3.48}, "structure": {"cell": {"a": 6.934, "b": 7.703, "c": 12.315, "beta": 101.95}, "sites": [["Co", "2a", 0.0649, 0.0016, 0.2875], ["C", "2a", 0.0364, 0.486, 0.9713], ["C", "2a", 0.0494, 0.0825, 0.1245], ["C", "2a", 0.0504, 0.2655, 0.2757], ["C", "2a", 0.0622, 0.2753, 0.704], ["C", "2a", 0.0738, 0.6917, 0.8214], ["C", "2a", 0.0817, 0.3904, 0.6123], ["C", "2a", 0.1311, 0.8828, 0.4292], ["C", "2a", 0.1505, 0.7686, 0.3366], ["C", "2a", 0.203, 0.1923, 0.7964], ["C", "2a", 0.235, 0.5007, 0.013], ["C", "2a", 0.2467, 0.0905, 0.1889], ["C", "2a", 0.2469, 0.206, 0.2792], ["C", "2a", 0.2484, 0.4604, 0.5676], ["C", "2a", 0.2649, 0.949, 0.5304], ["C", "2a", 0.2789, 0.7027, 0.8676], ["C", "2a", 0.3138, 0.6736, 0.3022], ["C", "2a", 0.3557, 0.6101, 0.9618], ["H", "2a", 0.0055, 0.3545, 0.3335], ["H", "2a", 0.0546, 0.9014, 0.9899], ["H", "2a", 0.1271, 0.1447, 0.8599], ["H", "2a", 0.2015, 0.5719, 0.5138], ["H", "2a", 0.2026, 0.0648, 0.5613], ["H", "2a", 0.2779, 0.0819, 0.7669], ["H", "2a", 0.2891, 0.8522, 0.5973], ["H", "2a", 0.2857, 0.6602, 0.212], ["H", "2a", 0.3065, 0.3622, 0.5182], ["H", "2a", 0.3015, 0.4263, 0.0859], ["H", "2a", 0.3166, 0.284, 0.8358], ["H", "2a", 0.3307, 0.5427, 0.3373], ["H", "2a", 0.3701, 0.5014, 0.6342], ["H", "2a", 0.3723, 0.0208, 0.1717], ["H", "2a", 0.3733, 0.7843, 0.8288], ["H", "2a", 0.3745, 0.2384, 0.3427], ["H", "2a", 0.4087, 0.9835, 0.5137], ["H", "2a", 0.4537, 0.7414, 0.329], ["H", "2a", 0.5121, 0.6184, 0.9976]], "relaxed_in": "r²SCAN+rVV10", "starting_structure": "a measured one from the Crystallography Open Database"}, "ground_state": {"method": "r²SCAN+rVV10", "program": "dft", "energy_above_hull_meV_per_atom": 171, "band_gap_eV": 2.44, "magnetic_order": "none"}, "notes_on_the_results": {"notes": ["At their nearest, the two edges' k-points lie 0.26 Å⁻¹ apart.", "The gap with spin–orbit coupling is HSE06's, less the 0.01 eV that the coupling takes from the gap in r²SCAN on this structure.", "The remaining notes are on the crystal's structure and ground state.", "Its volume ends 6% smaller than in the measured structure from which it began. The calculation leaves out thermal and zero-point expansion."]}, "run_times": {"this_property": ["HSE06 single point with band energies (74 atoms, 16 k-points, bands at 5 k-points): 32 s on 32 vCPUs (AMD EPYC).", "r²SCAN single point, 2 runs (74 atoms): 11 s (16 k-points) and 50 s (75 k-points) on 16 vCPUs (Intel Xeon).", "r²SCAN single point with band energies, 2 runs (74 atoms, 16 k-points): 44 s (bands at 28 k-points) and 54 s (bands at 69 k-points) on 16 vCPUs (Intel Xeon).", "r²SCAN+SOC single point with band energies (74 atoms, 16 k-points, with a search for the band edges over many further k-points): 4.1 min on 16 vCPUs (Intel Xeon).", "Together these used 2.1 vCPU-hours.", "Of these, the runs added for a study of the band edges with spin–orbit coupling (methods run: r²SCAN, r²SCAN+SOC) used 1.8 vCPU-hours.", "A calculation may also rest on runs that weren't added for it."]}}